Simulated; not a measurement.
{"formula": "Sr2La3CoFe4O15", "space_group": "R3m", "property": "Bader charges", "method": {"name": "r²SCAN+U (U = 2.3 eV on Co and 2.5 eV on Fe), with Bader's analysis of the density", "program": "our DFT code", "known_error": "In our tests on over 100 crystals, our DFT code's and VASP's mean charges of an element differed by 0.01 e in the median, and by about 0.3 e at most, in perchlorates, where our DFT code's match a calculation with all the electrons."}, "notes": ["Sites are numbered by element in the order of the structure's list, and are given only where an element's atoms differ by 0.05 e or more.", "A Bader charge is not an oxidation state: in a salt it's usually smaller, and in an alloy it also counts how the atoms share the space.", "Our own script averages the atoms' charges, and gives any maximum of the density on a bond between two like atoms of a non-metal or metalloid to those atoms.", "Electrons between the atoms, as in an electride, count as an atom's unless the density has a maximum there.", "The remaining notes are on the crystal's structure and ground state.", "r²SCAN+U can choose the wrong magnetic order, or give one to a crystal that really has none."], "caution": "The crystal's structure or ground state is in some doubt; see the notes after the results.", "values": {"mean_charges_e": {"Sr": 1.62, "La": 2.18, "Co": 1.51, "Fe": 1.93, "O": -1.27}, "charges_of_unlike_sites_e": {"Fe1": 1.92, "Fe2": 1.98, "Fe3": 1.91, "Fe4": 1.93, "O1": -1.29, "O2": -1.31, "O3": -1.24, "O4": -1.24, "O5": -1.27}, "mean_basin_volumes_Å3": {"Sr": 15.2, "La": 17.5, "Co": 6.9, "Fe": 6.7, "O": 11.5}}, "structure": {"cell": {"a": 5.465, "c": 33.493}, "sites": [["Sr", "3a", 0, 0, 0], ["Sr", "3a", 0, 0, 0.2045], ["La", "3a", 0, 0, 0.3975], ["La", "3a", 0, 0, 0.605], ["La", "3a", 0, 0, 0.8021], ["Co", "3a", 0, 0, 0.3016], ["Fe", "3a", 0, 0, 0.1017], ["Fe", "3a", 0, 0, 0.5027], ["Fe", "3a", 0, 0, 0.701], ["Fe", "3a", 0, 0, 0.9036], ["O", "9b", 0.163, 0.837, 0.3348], ["O", "9b", 0.1642, 0.8358, 0.7375], ["O", "9b", 0.1652, 0.8348, 0.5342], ["O", "9b", 0.1713, 0.8287, 0.1357], ["O", "9b", 0.1683, 0.8317, 0.9352]], "relaxed_in": "r²SCAN+U (U = 2.3 eV on Co and 2.5 eV on Fe)", "starting_structure": "a calculated one from the Materials Project"}, "ground_state": {"method": "r²SCAN+U", "program": "our DFT code", "energy_above_hull_meV_per_atom": 23, "magnetic_order": "antiferromagnetic", "kind_of_order_is_decided_in_this_method": false}, "notes_on_the_results": {"notes": ["The remaining notes are on the crystal's structure and ground state.", "The magnetic order is undecided, since a last start reached a state below the one that is given, and no other orders were tried there.", "Against the structure on which the magnetic orders were first compared, the lowest one's relaxation shifts atoms by up to 0.05 Å.", "Relaxed from bonds that are long and short in turn from ion to ion, which the starting structure's symmetry forbids, the crystal reaches a state with opposed spins that lies 68 meV per Co or Fe atom below the state that is given. That shifts atoms by up to 0.29 Å, and the gain includes any tilts or other moves that come with it. So it would distort, and the values are the undistorted crystal's.", "The crystal comes out as a metal with its U, which suits insulators: a U favours moments, and an order of charges or orbitals that would open a gap can be missed."]}, "run_times": {"this_property": ["Our DFT code, r²SCAN+U single point with Bader charges (50 atoms, 196 k-points, spin-polarised): 3.4 min on 16 vCPUs (AMD EPYC)."]}}